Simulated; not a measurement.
{"formula": "Ca8Au3As2", "space_group": "Cmmm", "property": "orbital make-up of the electronic states", "method": {"name": "r²SCAN, with Löwdin's projections of the states", "program": "our DFT code", "known_error": "In our tests on 61 crystals, our DFT code and VASP agreed within 0.05 eV on a centre and 1 point on a share nine times in ten, but another choice of orbitals often changes a share by 10 to 60% of itself, and typically moves a centre by 0.1 eV, or by 0.3 for an early metal's d and 0.7 for a metal's p."}, "notes": ["Our DFT code projects the states on free atoms' orbitals, made orthogonal by Löwdin's method, and our own script averages over energy, so counts and shares are approximate.", "A shell's centre is the mean energy of the middle 80% of its filled states, over all its element's atoms, and its marks are the means around their 10% and 90% points. Its count includes its share of the bonds, so a formally empty shell has one too.", "Energies are from the Fermi level, and states are counted down to −12 eV, or −17 for As 4s and As 4p. A shell may have gaps between its marks, so its centre is a mean and needn't be a level. Weight in a distant band can pull a mark far out, and the centre too.", "Densities of states are of both spins, and are converged to about 5%, except beside narrow peaks and in dips. Those at the Fermi level are averaged over about 0.1 eV, so beside a steep edge they take in its tail.", "The empty d shell of Ca is projected on for the shares, and not for the counts.", "The d shell of Ca is wide enough to take in part of the neighbours' states, so its weight at the Fermi level can be too high.", "These states are calculated without spin–orbit coupling, which would split Au 5d."], "caution": "Some of these results are doubtful; see the notes after them.", "values": {"filled_shells": {"Au 5d": {"electrons_per_atom": 9.8, "centre_eV": -4.78, "lower_mark_eV": -5.2, "upper_mark_eV": -4.3}, "As 4s": {"electrons_per_atom": 1.8, "centre_eV": -10.77, "lower_mark_eV": -10.9, "upper_mark_eV": -9.2}, "As 4p": {"electrons_per_atom": 5.0, "centre_eV": -2.69, "lower_mark_eV": -3.4, "upper_mark_eV": -1.7}}, "states_at_the_fermi_level_per_eV_per_atom": 0.48, "mean_states_per_eV_per_atom_in_ranges_from_the_fermi_level": {"−1.5 to 0 eV": 0.36, "−0.3 to 0 eV": 0.65, "0 to 0.3 eV": 0.44, "0 to 1.5 eV": 0.49}, "shares_at_the_fermi_level_percent": {"Ca 3d": 51, "As 4p": 4, "Au 5d": 2, "the rest": 42}, "states_at_the_fermi_level_per_eV_per_atom_of_its_element": {"Ca 3d": 0.4, "Au 5d": 0.033, "As 4s": 0.006, "As 4p": 0.14}}, "structure": {"cell": {"a": 10.021, "b": 14.602, "c": 4.968}, "sites": [["Ca", "4i", 0, 0.124, 0], ["Ca", "4i", 0, 0.374, 0], ["Ca", "8q", 0.2488, 0.3747, 0.5], ["Au", "2c", 0.5, 0, 0.5], ["Au", "4g", 0.2497, 0, 0], ["As", "4j", 0, 0.2454, 0.5]], "relaxed_in": "r²SCAN", "starting_structure": "a calculated one from the Alexandria database"}, "ground_state": {"method": "r²SCAN", "program": "our DFT code", "energy_above_hull_meV_per_atom": 77, "magnetic_order": "none"}, "notes_on_the_results": {"notes": ["Within 1.5 eV of the Fermi level the density of states, per eV and atom and averaged over about 0.1 eV, is highest (0.74) at +0.95 eV. Within 1.5 eV of the Fermi level it is lowest (0.015) at the lower end of that range.", "The rest of the states lies in shells that aren't named, such as most elements' outer s, or in no orbital, as between the atoms. At the Fermi level it is so large that the named shells are a poor description. Most metals' empty p shells aren't projected on, so their neighbours' counts and shares take in part of that weight."]}, "run_times": {"this_property": ["Our DFT code, r²SCAN single point with density of states, 2 runs (13 atoms, 175 k-points, 832-point k-mesh for the density of states): 40 to 45 s each on 16 vCPUs (AMD EPYC).", "Of these, the runs added for the analysis of the shells (methods run: r²SCAN) used 11 vCPU-minutes.", "Of these, the runs added for the analysis of the Fermi level (methods run: r²SCAN) used 12 vCPU-minutes.", "A calculation may also rest on runs that weren't added for it."]}}